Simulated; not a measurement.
{"formula": "La2MgIr3Si4", "space_group": "P-4m2", "property": "Bader charges", "method": {"name": "r²SCAN, with Bader's analysis of the density", "program": "our DFT code", "known_error": "In our tests on over 100 crystals, our DFT code's and VASP's mean charges of an element differed by 0.01 e in the median, and by about 0.3 e at most, in perchlorates, where our DFT code's match a calculation with all the electrons."}, "notes": ["Sites are numbered by element in the order of the structure's list, and are given only where an element's atoms differ by 0.05 e or more.", "A Bader charge is not an oxidation state: in a salt it's usually smaller, and in an alloy it also counts how the atoms share the space.", "Our own script averages the atoms' charges, and gives any maximum of the density on a bond between two like atoms of a non-metal or metalloid to those atoms.", "Electrons between the atoms, as in an electride, count as an atom's unless the density has a maximum there.", "The values leave out spin–orbit coupling."], "values": {"mean_charges_e": {"La": 1.58, "Mg": 1.57, "Ir": -1.89, "Si": 0.24}, "charges_of_unlike_sites_e": {"Ir1": -1.64, "Ir2": -2.02, "Si1": 0.85, "Si2": 0.92, "Si3": -0.4}, "mean_basin_volumes_Å3": {"La": 20.2, "Mg": 5.7, "Ir": 25.2, "Si": 15.5}}, "structure": {"cell": {"a": 4.248, "c": 10.194}, "sites": [["La", "2g", 0, 0.5, 0.2606], ["Mg", "1a", 0, 0, 0], ["Ir", "1b", 0.5, 0.5, 0], ["Ir", "2g", 0, 0.5, 0.6184], ["Si", "1c", 0.5, 0.5, 0.5], ["Si", "1d", 0, 0, 0.5], ["Si", "2g", 0, 0.5, 0.8557]], "relaxed_in": "r²SCAN", "starting_structure": "a calculated one from the Alexandria database"}, "ground_state": {"method": "r²SCAN", "program": "our DFT code", "energy_above_hull_meV_per_atom": 73, "magnetic_order": "none"}, "run_times": {"this_property": ["Our DFT code, r²SCAN single point with Bader charges (10 atoms, 486 k-points): 37 s on 4 vCPUs (AMD EPYC)."]}}